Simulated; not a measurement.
{"formula": "LaZn5", "space_group": "P6/mmm", "property": "optical response and colour of a metal", "method": {"name": "r²SCAN", "program": "dft", "known_error": "In our tests on 21 metals, its reflectance near 633 nm missed the measured one by 4 percentage points in the median, but by 19 to 28 in copper, TiN and AuAl₂, and in an earlier test by 38 in VN."}, "notes": ["The spectrum is that of independent particles, without local fields or spin–orbit coupling. The free electrons' damping isn't calculated, but taken as 0.1 eV. The transitions between bands are smeared by 0.1 eV, and their lifetimes, which would smooth peaks and dips, are left out.", "A reflectance is a flat surface's at normal incidence, and the colour is that of its mirror reflection in daylight. They and ε are means over polarisations. The film is free-standing and has that mean ε, and the sunlight is AM1.5G. The sphere is far smaller than the wavelength, and a value for a range is a mean over photon energy.", "r²SCAN misplaces the f levels of La, so the transitions from or to them are unreliable.", "The lowest plasmon is taken as the first energy at which ε₁ rises through zero with an ε₂ under 2, or under 5 if that zero is sharp. The strongest peak of energy loss can lie far higher. Over 8 eV ε₁ often grazes zero, so the plasmon can be many eV wide, and another zero could have counted. Its energy hasn't been tested against measurement."], "caution": "The crystal's structure or ground state is in some doubt; see the notes after the results.", "structure": {"cell": {"a": 5.423, "c": 4.204}, "sites": [["La", "1a", 0, 0, 0], ["Zn", "2c", "1/3", "2/3", 0], ["Zn", "3g", 0.5, 0, 0.5]], "relaxed_in": "r²SCAN", "starting_structure": "a measured one from the Crystallography Open Database"}, "values": {"unscreened_plasma_energy_of_free_electrons_eV": 4.32, "least_unscreened_plasma_energy_over_polarisations_eV": 3.97, "polarisation_of_plasmon_and_onset": "along c", "lowest_plasmon_eV": 11.59, "interband_onset_eV": null, "reflectance_percent": {"450 nm": 64, "550 nm": 64, "633 nm": 59, "650 nm": 60}, "permittivity_at_633_nm": {"ε1": -0.93, "ε2": 28}, "interband_ε2": {"0.5 eV": 65, "0.75 eV": 33, "1 eV": 32, "1.25 eV": 33, "1.5 eV": 33, "2 eV": 28, "3 eV": 13, "5 eV": 7.6}, "plasmonic_quality_−ε1/ε2_at_633_nm": 0.03, "colour_CIELAB": {"L*": 84, "a*": -5, "b*": -1, "C*": 5}, "sunlight_absorbed_by_an_opaque_piece_percent": 37, "daylight_through_a_10_nm_film_percent": 14, "width_of_hyperbolic_range_eV": 0.0, "absorption_of_a_small_sphere_in_water_um2_per_um3": {"400 to 700 nm": 13, "700 to 1350 nm": 4.1}, "mean_interband_ε2_from_800_to_2500_nm": 36}, "ground_state": {"method": "r²SCAN", "program": "dft", "energy_above_hull_meV_per_atom": 1, "magnetic_order": "none"}, "notes_on_the_results": {"notes": ["The free electrons' plasma energy is 4.32 eV (4.0 across c and 5.0 along c). The plasmon is given for light polarised along c, where the crystal conducts best. That polarisation's ε₁ first rises through zero at 1.08 eV, but with an ε₂ of 39 that is too damped to count as a plasmon. The lowest zero that is sharp, or has little loss, is the plasmon at 11.59 eV.", "For light polarised along c, the ε₂ of the transitions between bands is already over 1 at 0.3 eV, the lowest energy that is looked at, so no onset is given. A clear window, in which it stays under 1 just above the plasmon, is looked for only where the plasmon lies under 5 eV.", "At 633 nm, depending on the polarisation, it reflects 61% across c and 57% along c, a contrast of 4 points.", "The absorption of a small sphere of it in water has no strong, clear peak between 0.5 and 5 eV, but rises to 65 μm² per μm³ by 5 eV. The sphere's plasmon needs ε₁ near −3.5 and a small ε₂.", "From 1.19 eV to 1.81 eV, ε₁ is negative for one polarisation and positive for another, and that is the widest of several such stretches. But to count as hyperbolic it has to be larger in size than ε₂ in both, and no such range is 0.05 eV wide. Within that stretch it comes nearest at 1.40 eV, where ε is 9.1 + 36i across c and −7.1 + 34i along c.", "The remaining notes are on the crystal's structure and ground state.", "Learned potentials relaxed some other structures of this formula and put them higher, and DFT didn't calculate them, so one may still be lower."]}, "run_times": {"this_property": ["r²SCAN single point with independent-particle optics (6 atoms, 640 k-points, 44 empty bands): 13 min on 4 vCPUs (Intel Xeon)."]}}